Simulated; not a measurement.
{"formula": "Sm3CuSnS7", "space_group": "P6_3", "property": "second-order optical susceptibility", "method": {"name": "r²SCAN perturbation theory to third order, for the electrons at low frequency with the ions held", "program": "Our DFT code, with our own scripts for the figures over directions", "known_error": "In our tests on 17 crystals with gaps over 1.5 eV in r²SCAN, a main entry was typically 15% from the one measured with infrared light and at worst 3 times it, in NaNO₂, and small entries were far rougher."}, "notes": ["The response has local fields but no excitons, and keeps r²SCAN's own gap, which is about 2.0 eV on its k-mesh, though a mesh can miss the band edges.", "d is half of χ⁽²⁾, in Voigt's notation with x along a and z along c. Symmetry, and Kleinman's at low frequency, gives the entries that aren't listed, and all change sign in the inverted crystal.", "A powder's d is Kurtz and Perry's root mean square over orientations, which ignores phase matching. The largest d is a size, without its sign.", "Copper's filled 3d levels lie too high in r²SCAN, which often makes the gap far too narrow, so the electrons' response may be several times too large.", "Where a cation has a lone pair, as Pb, Bi and Sn can, r²SCAN can greatly overstate the polar distortion, as it did in PbTiO₃ and Sn₂P₂S₆.", "The tests that give the known error had no compound of Sm.", "The values leave out spin–orbit coupling.", "The remaining notes are on the crystal's structure and ground state.", "Sm is calculated as trivalent, with its 4f electrons held in the core, so their moment and levels are left out. Its PAW file is pslibrary's, regenerated with an added f projector that was set by agreement with VASP.", "Sm's empty 4f level may really lie below the conduction band, and narrow the gap.", "r²SCAN puts Cu's and Ag's filled d levels too high, so such a compound's gap is typically 0.6 to 1.1 eV too narrow, and can close.", "The ground state's values with spin–orbit coupling are our DFT code's without it, plus the changes that VASP finds in r²SCAN, since our DFT code can't add it with our PAW files that hold 4f electrons in the core."], "structure": {"cell": {"a": 9.921, "c": 6.256}, "sites": [["Sm", "6c", 0.1484, 0.3596, 0], ["Cu", "2a", 0, 0, 0.0981], ["Sn", "2b", "1/3", "2/3", 0.4317], ["S", "2b", "1/3", "2/3", 0.8114], ["S", "6c", 0.0851, 0.5645, 0.2585], ["S", "6c", 0.1103, 0.2574, 0.5715]], "relaxed_in": "r²SCAN", "starting_structure": "a calculated one from the Materials Project"}, "values": {"powder_d_pm_per_V": 3.71, "largest_d_with_pump_and_harmonic_polarised_alike_pm_per_V": 5.78, "light_polarised_for_that_d": "along c", "d_pm_per_V": {"d33": -5.78, "d31": -2.19}, "refractive_indices_for_light_polarised": {"across c": 2.675, "along c": 2.634}, "miller_ratio_pm_per_V": 0.017}, "ground_state": {"method": "r²SCAN", "program": "our DFT code", "energy_above_hull_meV_per_atom": 0, "magnetic_order_without_4f_moments": "none"}, "notes_on_the_results": {"notes": ["Miller's ratio is the powder's d over the cube of the mean linear susceptibility. The run bounds its own numerical error at 0.07 pm/V in an entry of d."]}, "run_times": {"this_property": ["Our DFT code, r²SCAN DFPT Raman tensors and χ⁽²⁾ with their ground state (24 atoms, 36 k-points, 288-point k-mesh for the field's response in a reduced basis): 62 min on 32 vCPUs (AMD EPYC)."]}}